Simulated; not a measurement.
{"formula": "LaPt", "space_group": "Cmcm", "property": "relaxed structure and ground state", "method": {"name": "SCAN", "program": "VASP 6.6.1", "in_general": "The crystal is relaxed with density functional theory in VASP, a plane-wave PAW code, using SCAN, a meta-GGA functional, with spin. DFT starts from a learned potential's guess (PET-MAD or PET-OMat) where that lies near the starting structure, and from the starting structure too where the guess goes far. A few collinear magnetic orders are tried wherever a moment survives, and the relaxation keeps the starting symmetry unless such an order lowers it. All this is at 0 K, for perfectly ordered crystals, without zero-point energy, spin–orbit coupling, a Hubbard U or long-range dispersion forces. VASP gives the energies, forces and stresses, and our own optimiser moves the atoms and the cell, with the stress corrected for the finite cutoff."}, "values": {"volume_Å3_per_atom": 24.9, "density_g_per_cm3": 11.14, "formation_energy_eV_per_atom": -1.391, "band_gap_eV": 0.0, "magnetic_order": "none"}, "structure": {"cell": {"a": 3.987, "b": 11.08, "c": 4.508}, "sites": [["La", "4c", 0, 0.1354, 0.25], ["Pt", "4c", 0, 0.4086, 0.25]], "relaxed_in": "SCAN", "starting_structure": "a calculated one from the Materials Project", "before_relaxation": {"space_group": "Cmcm", "cell": {"a": 3.985, "b": 11.166, "c": 4.546}, "sites": [["La", "4c", 0, 0.1356, 0.25], ["Pt", "4c", 0, 0.4088, 0.25]]}}, "notes_on_the_results": {"notes": ["Relaxed LaPt: space group Cmcm, 4 atoms in the primitive cell, 24.90 Å³ per atom, 11.14 g/cm³", "Neighbours: La has 7 Pt (1 at 3.03, 4 at 3.05 and 2 at 3.21 Å) and 8 La (2 at 3.75, 4 at 3.94 and 2 at 3.99 Å). Pt has 7 La (1 at 3.03, 4 at 3.05 and 2 at 3.21 Å) and 2 Pt at 3.03 Å.", "Formation energy: −1.391 eV per atom, from double hcp La (space group P6_3/mmc) and fcc Pt (space group Fm-3m, ferromagnetic in SCAN, unlike the real metal).", "Magnetism: no moments. No lower state came from starting with parallel or opposed spins.", "Band gap (SCAN): none, so it is a metal. The density of states at the Fermi level, averaged over about 0.1 eV, is 0.71 per eV per atom."]}, "run_times": {"this_calculation": ["VASP, SCAN single point, 8 runs (light settings): from 54 s (4 atoms, 48 k-points, spin-polarised) to 11 min (8 atoms, 120 k-points, spin-polarised) on 4 vCPUs, summing to 32 min.", "The learned potential PET-OMat, finite-difference Hessian to precondition DFT's relaxation, 2 runs (4 atoms): 8 to 11 s each on 4 vCPUs.", "VASP, SCAN relaxation, 2 runs (4 atoms): 1.7 min (200 k-points, 3 steps) and 12 min (1,200 k-points, 5 steps) on 16 vCPUs.", "VASP, SCAN single point with band energies (4 atoms, 480 k-points, bands at 214 k-points): 2.2 min on 16 vCPUs (Intel Xeon).", "Together these used 6.5 vCPU-hours."]}}